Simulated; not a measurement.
{"material": "amorphous SiO₂/largely crystalline HfO₂ with an oxide layer of 75% Sn and 25% Tm", "family": "dipole layers between amorphous silica and largely crystalline hafnia", "design": {"dopant": "Sn", "codopant": "Tm", "share": 25}, "added_cations_1e14_per_cm2": {"Sn": 5.44, "Tm": 1.81}, "method": "Learned potentials made this structure. NEP89 quenched the two films, and PET-MAD relaxed them, and then, with every mass set to 25 u, melted the middle of the stack at 5000 K, held it at 3200 K for 4.5 ps, cooled it to 1400 K in 9 ps and then to 100 K, and relaxed it. r²SCAN in our DFT code at 500 eV (PAW, Γ point, dipole correction) then relaxed it for up to 12 steps, towards 0.12 eV/Å. Atoms tagged 0 stayed where the potentials put them, and those tagged 2 moved as one body. The undoped stacks' and crystalline oxides' values were calculated beforehand in our DFT code, with the same PAW files. A threshold shift is the vacuum step of a blank, which is the same stack with a layer of HfO₂, less this stack's. The learned potential is poor for open 4f shells, so it melted Lu in place of Tm, and only the DFT relaxation tells the two apart. There Tm is trivalent, with its 4f electrons held in the core, so their levels are left out of the gap.", "check_against_measurements": "This method missed its check: for six elements, differences between mean shifts were 0.32 V off, where 0.25 was allowed and predicting no change gives 0.44. That supports a large change's direction, and not its size. The other quantities are unchecked. No measured shift was compared for Sn. No measured shift was compared for Tm.", "limits": "There is no silicon channel, gate metal or fixed charge, and the layer was put at the interface by hand. The potentials have no explicit long-range electrostatics. PET-MAD's energies favour large dipoles more than r²SCAN's do, so it probably exaggerates differences between layers. The slab's free faces can set its gap. The melt's height is fixed by an assumed volume for each oxide, which the added thickness mostly repeats.", "note": "This is one small glass. Its step scatters from glass to glass by 0.6 to 1.2 V, depending on the layer, so only the mean of many is a prediction. A state's shares are as our DFT code divides it among the atoms, and another division would give other shares.", "caution": "Some of these results are doubtful; see the notes after them.", "zero_of_the_shifts": "The blank only adds HfO₂ to HfO₂, which should shift nothing, yet its vacuum step lies 0.26 ± 0.05 V from that of the stack with no layer, for an unknown cause. So the zero of these shifts is unsure by about that much, and those from the blank were mostly more negative than the measured ones. This layer's mean shift is negative from the blank and positive from the stack with no layer, so the calculation doesn't show which way it moves a threshold.", "threshold_shift_of_all_cells_V": {"mean": -0.07, "standard_error": 0.075, "cells": 117, "mean_from_the_stack_with_no_layer": 0.19}, "r2SCAN": {"vacuum_step_hafnia_less_silica_eV": -2.639, "slab_gap_eV": 2.88, "highest_filled_state_shares": {"Si": 0.02, "O": 0.95, "Hf": 0.01, "Sn": 0.01, "Tm": 0.01}, "lowest_empty_state_shares": {"Si": 0.02, "O": 0.58, "Hf": 0.04, "Sn": 0.35, "Tm": 0.01}, "threshold_shift_V": 1.267, "largest_force_left_eV_per_angstrom": 0.115, "dopants": {"Sn": {"effective_coordination_number": 5.0, "oxygen_bond_angstrom": 2.029, "share_of_its_oxygens_on_Si": 0.38, "share_of_its_oxygens_on_Hf": 0.42}, "Tm": {"effective_coordination_number": 5.33, "oxygen_bond_angstrom": 2.231, "share_of_its_oxygens_on_Si": 0.25, "share_of_its_oxygens_on_Hf": 0.58}}, "Si_O_Si_bridges": 43, "oxygens_on_one_Si": 10, "O_O_bonds": 0}, "structure_from_the_learned_potentials": {"cell_angstrom": [10.5, 10.5, 29.0], "elements": "Si Si Si O Si O Si O O O O Si Si Si Si O O Si O Si Si O O Si O Si O O Si O O Si O Si O Si Si O Si Si Si O O O O O O O O Si O O O O Si O O O O O O O O O O O O O O O O O O Hf Hf O O O O O O O O O Hf O O O O O O O O Hf O O O Hf O Hf O O Hf O Hf Hf Hf O O O Hf O O Hf Hf O O Hf O O Hf Hf O O O Hf Hf O O Hf Hf O Hf O O O O Hf Hf O O Hf O O O O Sn O O O O Sn Sn O O O O Sn Tm Tm O O O Sn Sn O O", "tags": "10111100011101110101110110100110100001000111000001010100100100000101011121111211211122212221211122121122112222222211222211212111121121211212122111111111111111111111111", "positions_angstrom": [[0.902, 5.606, 15.421], [4.583, 10.281, 6.052], [4.522, 6.065, 10.434], [1.096, 8.829, 12.679], [10.196, 8.877, 11.881], [8.291, 3.891, 10.014], [7.96, 3.932, 8.438], [3.571, 0.845, 5.295], [2.392, 4.998, 7.557], [1.728, 1.407, 11.582], [5.712, 6.819, 9.602], [8.488, 6.444, 11.854], [2.43, 1.911, 5.811], [3.194, 0.8, 11.248], [4.361, 3.136, 10.342], [3.074, 0.493, 9.681], [4.439, 0.126, 7.655], [1.603, 3.03, 11.595], [9.932, 1.533, 7.311], [9.32, 3.756, 11.248], [8.531, 0.936, 11.432], [4.163, 6.548, 11.91], [4.771, 2.489, 8.833], [2.354, 9.556, 13.354], [5.132, 4.52, 10.51], [3.667, 1.329, 8.457], [3.171, 6.315, 9.601], [2.744, 3.464, 5.383], [8.448, 7.494, 6.609], [9.233, 7.732, 12.505], [3.39, 10.022, 12.177], [3.612, 7.319, 6.34], [1.555, 3.306, 13.207], [7.721, 10.218, 5.871], [0.664, 5.128, 5.691], [2.115, 6.365, 8.388], [6.062, 6.389, 8.078], [9.007, 2.38, 12.031], [2.249, 4.91, 5.932], [8.604, 1.15, 8.164], [9.87, 1.815, 5.707], [2.806, 3.576, 10.63], [10.407, 8.597, 10.287], [8.702, 6.647, 10.219], [9.361, 3.34, 5.37], [0.924, 1.578, 5.242], [7.606, 2.42, 7.98], [9.434, 7.773, 7.887], [8.337, 8.736, 5.569], [9.907, 7.35, 9.366], [4.711, 6.505, 7.218], [4.447, 1.866, 11.403], [7.852, 10.403, 7.484], [9.527, 10.328, 12.068], [9.651, 4.77, 6.113], [9.295, 4.494, 7.686], [0.666, 6.382, 9.085], [6.132, 10.405, 5.526], [3.072, 6.178, 5.283], [9.239, 5.04, 12.212], [4.128, 8.732, 5.753], [7.008, 7.414, 7.303], [8.808, 6.131, 5.779], [6.715, 4.896, 8.068], [2.352, 7.602, 7.349], [7.088, 10.326, 17.961], [8.712, 0.802, 5.128], [2.333, 5.944, 14.735], [2.51, 1.845, 7.439], [8.738, 0.902, 9.786], [7.029, 6.246, 12.458], [0.351, 3.614, 10.772], [8.768, 1.777, 23.799], [3.296, 6.859, 19.742], [8.488, 10.476, 19.722], [5.155, 6.511, 15.088], [4.348, 8.762, 19.918], [8.738, 3.528, 21.845], [1.341, 5.91, 16.962], [9.601, 6.838, 18.106], [1.083, 8.763, 23.872], [7.806, 5.061, 16.082], [2.07, 8.581, 16.712], [2.17, 1.822, 20.022], [4.892, 5.265, 22.329], [8.771, 8.769, 23.808], [8.735, 0.016, 21.853], [1.495, 7.339, 19.153], [6.012, 3.518, 22.032], [3.522, 1.77, 23.811], [8.741, 7.027, 21.843], [4.701, 1.791, 20.186], [0.768, 7.022, 22.043], [3.321, 3.502, 19.691], [1.718, 1.51, 16.589], [9.831, 5.209, 20.225], [3.523, 8.76, 23.799], [7.482, 7.018, 23.425], [1.644, 10.275, 18.761], [10.148, 5.273, 22.33], [7.334, 5.387, 19.917], [4.482, 0.389, 18.06], [7.476, 3.523, 23.425], [3.489, 6.999, 21.851], [8.388, 7.124, 19.714], [3.361, 0.215, 19.754], [10.148, 8.768, 22.342], [3.482, 0.022, 21.854], [3.483, 3.51, 21.845], [3.521, 5.256, 23.805], [10.148, 1.771, 22.337], [1.081, 1.771, 23.867], [1.078, 5.271, 23.863], [7.479, 0.02, 23.433], [5.737, 8.835, 18.264], [9.768, 3.482, 18.081], [0.76, 3.521, 22.046], [2.233, 0.016, 23.442], [6.332, 8.766, 23.857], [0.761, 0.018, 22.059], [8.503, 3.535, 19.76], [5.908, 5.254, 18.432], [6.327, 5.269, 23.854], [1.886, 0.348, 14.269], [8.768, 5.277, 23.796], [0.713, 5.313, 18.706], [6.059, 1.87, 18.244], [4.888, 0.771, 14.81], [7.356, 1.719, 19.8], [2.231, 7.013, 23.436], [0.529, 8.705, 17.971], [7.399, 1.904, 16.546], [4.891, 1.77, 22.335], [9.622, 1.72, 15.313], [6.329, 1.776, 23.858], [9.903, 1.826, 20.201], [4.726, 5.262, 20.144], [4.899, 8.764, 22.332], [0.784, 1.768, 18.491], [6.007, 0.02, 22.048], [4.189, 6.534, 17.941], [2.232, 3.517, 23.434], [6.014, 7.015, 22.034], [2.203, 5.194, 20.126], [1.758, 3.571, 18.366], [9.656, 0.469, 18.054], [6.209, 10.468, 13.649], [4.746, 8.745, 16.599], [7.049, 0.757, 12.029], [0.301, 4.013, 15.455], [7.564, 9.689, 14.913], [5.437, 7.09, 13.257], [8.8, 3.426, 16.228], [7.236, 8.804, 19.954], [7.127, 3.65, 18.252], [6.878, 7.128, 17.995], [10.136, 6.491, 15.045], [8.53, 0.185, 16.303], [3.38, 10.419, 16.028], [8.506, 7.07, 16.104], [9.537, 8.949, 16.577], [9.829, 8.839, 20.018], [3.274, 8.697, 14.364], [3.427, 7.218, 15.91], [1.064, 2.168, 14.788], [5.89, 8.851, 12.665], [4.679, 3.49, 18.141]]}, "structure_after_r2SCAN": {"cell_angstrom": [10.5, 10.5, 29.0], "elements": "Si Si Si O Si O Si O O O O Si Si Si Si O O Si O Si Si O O Si O Si O O Si O O Si O Si O Si Si O Si Si Si O O O O O O O O Si O O O O Si O O O O O O O O O O O O O O O O O O Hf Hf O O O O O O O O O Hf O O O O O O O O Hf O O O Hf O Hf O O Hf O Hf Hf Hf O O O Hf O O Hf Hf O O Hf O O Hf Hf O O O Hf Hf O O Hf Hf O Hf O O O O Hf Hf O O Hf O O O O Sn O O O O Sn Sn O O O O Sn Tm Tm O O O Sn Sn O O", "tags": "10111100011101110101110110100110100001000111000001010100100100000101011121111211211122212221211122121122112222222211222211212111121121211212122111111111111111111111111", "positions_angstrom": [[1.257, 6.033, 15.148], [4.583, 10.281, 6.052], [4.533, 6.139, 10.423], [1.13, 8.973, 12.766], [10.257, 8.92, 11.907], [8.25, 3.917, 10.028], [7.96, 3.932, 8.438], [3.571, 0.845, 5.295], [2.392, 4.998, 7.557], [1.702, 1.555, 11.545], [5.733, 6.86, 9.591], [8.537, 6.482, 11.853], [2.43, 1.911, 5.811], [3.169, 0.924, 11.221], [4.358, 3.21, 10.272], [3.048, 0.532, 9.682], [4.439, 0.126, 7.655], [1.63, 3.179, 11.398], [9.932, 1.533, 7.311], [9.336, 3.809, 11.21], [8.618, 0.988, 11.384], [4.216, 6.714, 11.879], [4.771, 2.489, 8.833], [2.424, 9.741, 13.344], [5.107, 4.587, 10.544], [3.667, 1.329, 8.457], [3.172, 6.345, 9.605], [2.744, 3.464, 5.383], [8.448, 7.494, 6.609], [9.287, 7.765, 12.536], [3.402, 10.136, 12.109], [3.612, 7.319, 6.34], [1.773, 3.613, 12.97], [7.721, 10.218, 5.871], [0.664, 5.128, 5.691], [2.115, 6.365, 8.388], [6.062, 6.389, 8.078], [9.141, 2.412, 11.993], [2.249, 4.91, 5.932], [8.604, 1.15, 8.164], [9.87, 1.815, 5.707], [2.781, 3.612, 10.347], [10.467, 8.602, 10.321], [8.739, 6.685, 10.231], [9.361, 3.34, 5.37], [0.924, 1.578, 5.242], [7.606, 2.42, 7.98], [9.434, 7.773, 7.887], [8.337, 8.736, 5.569], [9.937, 7.382, 9.365], [4.711, 6.505, 7.218], [4.394, 2.006, 11.401], [7.852, 10.403, 7.484], [9.54, 10.35, 12.07], [9.651, 4.77, 6.113], [9.295, 4.494, 7.686], [0.673, 6.392, 9.092], [6.132, 10.405, 5.526], [3.072, 6.178, 5.283], [9.267, 5.065, 12.222], [4.128, 8.732, 5.753], [7.008, 7.414, 7.303], [8.808, 6.131, 5.779], [6.715, 4.896, 8.068], [2.352, 7.602, 7.349], [7.538, 10.95, 17.749], [8.712, 0.802, 5.128], [2.646, 6.351, 14.41], [2.51, 1.845, 7.439], [8.826, 0.915, 9.761], [7.071, 6.269, 12.431], [0.339, 3.746, 10.642], [9.279, 2.389, 23.549], [3.769, 7.454, 19.513], [8.944, 11.082, 19.503], [5.352, 6.784, 15.1], [4.825, 9.354, 19.681], [9.248, 4.14, 21.594], [1.828, 6.389, 16.668], [10.063, 7.484, 17.878], [1.594, 9.375, 23.622], [8.136, 5.666, 16.048], [2.361, 9.061, 16.557], [2.668, 2.433, 19.772], [5.403, 5.877, 22.079], [9.282, 9.382, 23.558], [9.246, 0.629, 21.602], [1.958, 7.928, 18.911], [6.523, 4.131, 21.782], [4.033, 2.382, 23.561], [9.252, 7.64, 21.593], [5.195, 2.392, 19.931], [1.278, 7.634, 21.793], [3.792, 4.136, 19.437], [2.116, 2.085, 16.366], [10.302, 5.801, 19.974], [4.034, 9.373, 23.549], [7.992, 7.631, 23.175], [2.135, 10.879, 18.512], [10.659, 5.886, 22.08], [7.81, 5.998, 19.608], [4.934, 0.949, 17.824], [7.987, 4.135, 23.175], [4.0, 7.611, 21.601], [8.829, 7.725, 19.47], [3.826, 0.816, 19.515], [10.659, 9.38, 22.092], [3.993, 0.634, 21.604], [3.994, 4.122, 21.595], [4.032, 5.868, 23.555], [10.659, 2.383, 22.087], [1.592, 2.384, 23.617], [1.589, 5.883, 23.613], [7.99, 0.633, 23.183], [6.166, 9.47, 18.003], [10.164, 4.012, 17.826], [1.271, 4.133, 21.796], [2.744, 0.629, 23.192], [6.843, 9.378, 23.606], [1.272, 0.63, 21.809], [8.958, 4.134, 19.52], [6.388, 5.842, 18.079], [6.838, 5.882, 23.604], [2.038, 0.604, 14.209], [9.279, 5.89, 23.546], [1.194, 5.981, 18.499], [6.482, 2.456, 18.061], [5.102, 1.099, 14.624], [7.839, 2.304, 19.598], [2.742, 7.625, 23.186], [0.867, 9.344, 17.796], [7.788, 2.493, 16.32], [5.402, 2.382, 22.085], [9.942, 2.213, 15.079], [6.84, 2.388, 23.608], [10.396, 2.429, 19.962], [5.23, 5.871, 19.89], [5.41, 9.377, 22.082], [1.239, 2.374, 18.277], [6.518, 0.632, 21.798], [4.513, 6.942, 17.719], [2.743, 4.129, 23.184], [6.524, 7.627, 21.784], [2.671, 5.809, 19.925], [2.175, 4.192, 18.178], [10.13, 0.983, 17.837], [6.379, 10.632, 13.582], [5.034, 9.187, 16.484], [7.106, 0.883, 11.914], [0.627, 4.466, 15.234], [7.807, 10.065, 14.909], [5.519, 7.18, 13.21], [9.17, 4.012, 16.009], [7.709, 9.412, 19.726], [7.537, 4.194, 18.078], [7.298, 7.763, 17.739], [10.475, 6.932, 14.884], [8.894, 0.741, 16.084], [3.638, 10.827, 15.903], [8.855, 7.727, 15.787], [9.964, 9.541, 16.3], [10.316, 9.449, 19.807], [3.489, 8.988, 14.297], [3.626, 7.569, 15.828], [1.365, 2.539, 14.571], [6.182, 8.919, 12.761], [5.113, 4.068, 17.877]]}, "notes_on_the_results": {"known_limit": "Where our DFT code holds a lanthanide's 4f shell in the core, it uses pslibrary's PAW files with an added f projector. That projector was set by agreement with VASP, so a repeat in VASP isn't wholly independent. "}, "run_times": ["melt and quench of 2 cells with the learned potential PET-MAD, 64 runs (167 atoms): 2,134 to 5,450 s each on 4 vCPUs (AMD EPYC, Intel Xeon).", "r²SCAN relaxation in our DFT code, 127 runs (167 atoms): 148 to 1,973 s each on 16 vCPUs (AMD EPYC, Intel Xeon).", "HSE06 single point in our DFT code, 4 runs (167 atoms): 492 to 807 s each on 16 vCPUs (AMD EPYC)."]}